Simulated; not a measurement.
{"formula": "HgIn2SnI4", "space_group": "C2/m", "property": "refractive index and optical absorption", "method": {"name": "r²SCAN+rVV10 by independent particles, moved to HSE06's gap, without excitons, local fields, phonons or spin–orbit coupling", "program": "dft", "known_error": "In our tests on 54 crystals with direct gaps over 1.2 eV, it missed the refractive index measured below the gap by 3% on average, while Abbe numbers were about a quarter too high, and absorption near the edge was often only half the measured."}, "notes": ["If p, d or f levels of Hg and I form a band edge, spin–orbit coupling mixes them, which can shrink the spread between polarisations.", "The onsets share the error of HSE06's gap. In our tests on 31 oxides and halides of Zn, Cd, Ga, In, Ge, Sn or Sb, HSE06's gap was nearly always narrower than the measured one, by 0.55 eV on average.", "Coordinates of k are in the reciprocal axes of the conventional cell.", "The remaining notes are on the crystal's structure and ground state.", "With spin–orbit coupling a gap in r²SCAN+rVV10 is usually too narrow, so it needn't be nearer the real one than the gap without."], "caution": "Some of these results are doubtful; see the notes after them.", "structure": {"cell": {"a": 13.576, "b": 4.653, "c": 9.989, "beta": 112.21}, "sites": [["Hg", "2a", 0, 0, 0], ["In", "4i", 0.336, 0, 0.8246], ["Sn", "2d", 0, 0.5, 0.5], ["I", "4i", 0.1238, 0, 0.4183], ["I", "4i", 0.3376, 0, 0.1763]], "relaxed_in": "r²SCAN+rVV10", "starting_structure": "a calculated one from the Alexandria database"}, "values": {"refractive_index_at_long_wavelengths": 3.0, "electronic_permittivity": 8.97, "refractive_index_at_589_nm": 3.74, "refractive_index_at_589_nm_by_polarisation": {"at 33° from a": 3.34, "at 55° from c": 3.54, "along b": 4.29}, "birefringence_at_long_wavelengths": 0.363, "birefringence_at_589_nm": 0.955, "abbe_number": null, "onset_of_direct_absorption_at_1_per_μm_eV": 1.57, "onset_above_band_gap_eV": 0.3, "onset_of_direct_absorption_at_10_per_μm_eV": 2.29, "direct_absorption_at_589_nm_per_μm": 4.6, "efficiency_of_an_ideal_solar_cell_0.5_μm_thick_by_direct_absorption_percent": 22.7}, "ground_state": {"method": "r²SCAN+rVV10", "program": "dft", "energy_above_hull_meV_per_atom": 22, "magnetic_order": "none"}, "notes_on_the_results": {"notes": ["Every transition is moved up by 0.27 eV, which makes the least direct gap 1.51 eV, as in HSE06. The band gap in HSE06 is 1.27 eV, and without phonons nothing is absorbed between the two.", "The transition across r²SCAN+rVV10's least direct gap, at the zone-boundary point k = (0.5, 0.5, −0.5), is allowed: its Kane energy 2|p|²/m is 1.52 eV, as a mean over polarisations.", "Some polarisation reaches 1 per μm at 1.54 eV, and at 1.87 eV all of them do, a spread of 0.33 eV. The first polarisation lies along b and the last at 7° from a, 90° apart.", "Up to 9 eV, the mean ε₂, smoothed by 0.1 eV, has a peak of 14 at 3.9 eV.", "Light of 589 nm lies above the direct gap, so the index there is the real part of a complex one, which we haven't tested and which can change fast with the wavelength. The mean index rises by 0.2808 from 656 to 486 nm, for an Abbe number of 9.8, which doesn't count, since the crystal absorbs at or near those wavelengths.", "Sunlight (AM1.5G) offers 36.9 mA/cm² above the band gap of 1.27 eV, of which a film 500 nm thick on a mirror, with no reflection at its front, absorbs 25.7 by direct transitions. With only the radiative loss of a perfect absorber with that gap, a film's efficiency would be 22.7%.", "Spin–orbit coupling, which is left out, narrows the least direct gap by 0.12 eV, and may move the onsets by as much.", "The remaining notes are on the crystal's structure and ground state.", "At its size, the gap in r²SCAN+rVV10 is typically 20 to 40% too narrow, by our tests, and can be under half the real one."]}, "run_times": {"this_property": ["HSE06 single point with band energies (8 atoms, 60 k-points, bands at 6 k-points): 15 s on 16 vCPUs (AMD EPYC).", "r²SCAN+rVV10 single point with independent-particle optics (8 atoms, 72 k-points, 36-point k-mesh for the optics, 114 bands, k·p interpolation between the k-points): 80 s on 4 vCPUs (Intel Xeon).", "r²SCAN+rVV10 single point with independent-particle optics (8 atoms, 72 k-points, 1 k-point for the optics, 15 empty bands): 44 s on 4 vCPUs (Intel Xeon).", "Together these used 12 vCPU-minutes."]}}